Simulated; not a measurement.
{"material": "amorphous SiO₂/largely crystalline HfO₂ with an oxide layer of 75% Ta and 25% Zr", "family": "dipole layers between amorphous silica and largely crystalline hafnia", "design": {"dopant": "Zr", "codopant": "Ta", "share": 75}, "added_cations_1e14_per_cm2": {"Ta": 5.44, "Zr": 1.81}, "method": "Learned potentials made this structure. NEP89 quenched the two films, and PET-MAD relaxed them, and then, with every mass set to 25 u, melted the middle of the stack at 5000 K, held it at 3200 K for 4.5 ps, cooled it to 1400 K in 9 ps and then to 100 K, and relaxed it. r²SCAN at 500 eV (PAW, Γ point, dipole correction) then relaxed it for up to 12 steps, towards 0.12 eV/Å. Atoms tagged 0 stayed where the potentials put them, and those tagged 2 moved as one body. The undoped stacks' and crystalline oxides' values were calculated beforehand in the DFT code, with the same PAW files. A threshold shift is the vacuum step of a blank, which is the same stack with a layer of HfO₂, less this stack's.", "check_against_measurements": "This method missed its check: for six elements, differences between mean shifts were 0.32 V off, where 0.25 was allowed and predicting no change gives 0.44. That supports a large change's direction, and not its size. The other quantities are unchecked. No measured shift was compared for Zr.", "limits": "There is no silicon channel, gate metal or fixed charge, and the layer was put at the interface by hand. The potentials have no explicit long-range electrostatics. PET-MAD's energies favour large dipoles more than r²SCAN's do, so it probably exaggerates differences between layers. The slab's free faces can set its gap. The melt's height is fixed by an assumed volume for each oxide, which the added thickness mostly repeats.", "note": "This is one small glass. Its step scatters from glass to glass by 0.6 to 1.2 V, depending on the layer, so only the mean of many is a prediction. A state's shares are as the DFT code divides it among the atoms, and another division would give other shares.", "zero_of_the_shifts": "The blank only adds HfO₂ to HfO₂, which should shift nothing, yet its vacuum step lies 0.26 ± 0.05 V from that of the stack with no layer, for an unknown cause. So the zero of these shifts is unsure by about that much, and those from the blank were mostly more negative than the measured ones. This layer's mean shift is negative from the blank and positive from the stack with no layer, so the calculation doesn't show which way it moves a threshold.", "threshold_shift_of_all_cells_V": {"mean": -0.092, "standard_error": 0.071, "cells": 126, "mean_from_the_stack_with_no_layer": 0.18}, "r2SCAN": {"vacuum_step_hafnia_less_silica_eV": -0.792, "slab_gap_eV": 3.379, "highest_filled_state_shares": {"O": 0.92, "Si": 0.0, "Hf": 0.08, "Ta": 0.0, "Zr": 0.0}, "lowest_empty_state_shares": {"O": 0.33, "Si": 0.0, "Hf": 0.06, "Ta": 0.59, "Zr": 0.01}, "threshold_shift_V": -1.069, "largest_force_left_eV_per_angstrom": 0.103, "dopants": {"Ta": {"effective_coordination_number": 5.03, "oxygen_bond_angstrom": 1.935, "share_of_its_oxygens_on_Si": 0.14, "share_of_its_oxygens_on_Hf": 0.64}, "Zr": {"effective_coordination_number": 4.63, "oxygen_bond_angstrom": 2.052, "share_of_its_oxygens_on_Si": 0.1, "share_of_its_oxygens_on_Hf": 0.6}}, "Si_O_Si_bridges": 44, "oxygens_on_one_Si": 8, "O_O_bonds": 0}, "structure_from_the_learned_potentials": {"cell_angstrom": [10.5, 10.5, 30.0], "elements": "O O O O Si O Si O O O O O Si O O Si Si Si O Si Si O O O Si O Si O O Si O O O Si O O O O O Si Si O O Si O O O O O Si Si O O O O O O Si Si O Si O O O Si Si O O Si O O Si O Hf Hf O O O O O O O O O O O O Hf O O Hf Hf O O O Hf Hf O O Hf O Hf Hf O Hf Hf Hf Hf O O Hf O Hf O O O O O O O O O O Hf O O O O Hf Hf Hf Hf O O O O Hf O Hf O O Hf O O O Ta O Ta O O O Ta O O O O O O O Ta O O Ta O O Zr Zr O O O Ta", "tags": "010011110010000101000110111100010010000011101100100010111111000110101101212112222211122112221222111211121121112222121111211121222112122222212111111111111111111111111111111", "positions_angstrom": [[7.958, 3.794, 7.831], [6.073, 8.463, 10.245], [5.118, 6.359, 5.531], [9.864, 5.05, 6.28], [2.887, 9.714, 9.718], [0.733, 2.854, 9.892], [3.376, 4.38, 11.197], [6.233, 9.95, 12.36], [9.252, 0.925, 7.983], [0.346, 1.408, 5.85], [4.834, 4.03, 11.805], [6.62, 9.999, 7.845], [1.799, 3.466, 8.794], [5.679, 4.941, 7.62], [5.818, 0.955, 5.672], [0.169, 7.304, 12.326], [1.825, 1.175, 6.527], [5.992, 8.388, 11.874], [1.164, 7.209, 6.738], [4.845, 2.131, 6.223], [5.746, 4.946, 5.987], [6.467, 3.58, 9.878], [6.584, 2.096, 12.024], [1.703, 10.051, 6.533], [0.896, 1.37, 10.546], [4.59, 7.785, 12.491], [8.049, 6.158, 11.827], [7.363, 4.709, 12.062], [5.318, 7.782, 7.861], [0.31, 5.913, 7.312], [3.46, 8.271, 6.186], [2.391, 3.772, 12.327], [8.858, 8.914, 9.012], [5.643, 9.071, 8.794], [2.874, 8.74, 10.988], [2.117, 8.838, 8.612], [7.311, 4.863, 5.523], [4.976, 3.59, 5.471], [1.847, 2.175, 7.815], [2.095, 8.552, 7.013], [9.356, 7.478, 9.593], [10.238, 8.269, 13.56], [7.721, 0.436, 10.304], [9.296, 1.217, 6.353], [9.563, 6.089, 12.438], [3.128, 3.796, 9.679], [4.357, 10.012, 9.112], [9.771, 6.56, 8.338], [8.189, 6.567, 10.265], [6.4, 3.652, 8.304], [5.002, 7.804, 6.261], [8.697, 2.614, 5.777], [10.476, 7.782, 10.766], [8.28, 0.032, 5.804], [10.274, 0.282, 10.196], [8.502, 0.619, 12.93], [3.352, 6.0, 10.986], [8.964, 0.019, 9.309], [7.295, 0.644, 11.867], [1.766, 7.081, 12.627], [6.719, 10.214, 6.208], [3.318, 1.574, 5.949], [5.481, 2.404, 7.733], [0.854, 1.568, 12.129], [4.088, 7.038, 19.696], [8.514, 4.124, 6.335], [2.293, 0.652, 10.112], [6.064, 8.851, 5.583], [6.334, 3.595, 11.467], [7.144, 7.38, 12.451], [1.253, 4.799, 8.045], [3.145, 7.382, 11.795], [6.32, 2.453, 22.705], [9.908, 4.033, 19.093], [7.785, 2.451, 24.098], [5.171, 2.772, 14.69], [1.272, 8.376, 16.041], [1.067, 5.953, 22.708], [1.067, 9.458, 22.705], [1.07, 2.456, 22.715], [9.043, 9.466, 22.508], [3.831, 7.707, 24.464], [5.729, 4.139, 20.847], [8.778, 9.641, 18.914], [8.752, 1.114, 17.182], [6.637, 4.199, 24.527], [3.794, 9.468, 22.509], [7.502, 9.802, 17.227], [3.971, 9.276, 15.707], [3.829, 4.205, 24.475], [5.207, 7.702, 22.999], [7.789, 5.95, 24.097], [0.784, 2.599, 18.905], [1.392, 7.706, 24.517], [9.045, 2.454, 22.516], [5.201, 0.704, 22.997], [2.354, 9.818, 17.07], [3.28, 0.664, 20.8], [8.425, 2.946, 15.148], [10.451, 0.706, 23.0], [0.387, 0.397, 20.744], [2.138, 2.67, 17.365], [2.073, 9.718, 20.628], [6.642, 7.701, 24.523], [1.497, 6.004, 20.565], [4.654, 0.812, 19.363], [7.79, 9.455, 24.094], [10.203, 0.753, 18.885], [0.317, 3.844, 14.132], [8.89, 2.146, 19.637], [2.539, 5.953, 24.094], [6.316, 9.453, 22.709], [2.538, 2.455, 24.102], [9.077, 4.205, 24.471], [0.406, 4.368, 20.892], [1.385, 0.703, 24.526], [8.993, 9.557, 15.546], [3.398, 4.43, 17.287], [5.762, 3.992, 16.853], [0.232, 6.048, 18.963], [9.076, 0.703, 24.472], [0.307, 7.686, 20.882], [6.289, 2.52, 18.816], [4.845, 4.126, 18.786], [6.634, 0.704, 24.523], [5.993, 0.93, 20.862], [3.827, 0.706, 24.471], [1.389, 4.207, 24.529], [10.454, 7.706, 22.995], [7.228, 2.533, 20.703], [4.903, 7.621, 16.285], [10.453, 4.203, 23.003], [5.358, 7.284, 20.713], [9.044, 5.956, 22.511], [9.081, 7.707, 24.464], [3.797, 5.951, 22.511], [2.538, 9.458, 24.092], [3.794, 2.458, 22.517], [5.201, 4.2, 23.002], [0.609, 4.05, 16.898], [6.318, 5.949, 22.712], [7.327, 2.604, 16.944], [9.587, 6.134, 15.251], [0.46, 1.343, 14.705], [8.204, 4.465, 20.313], [9.803, 7.958, 19.122], [1.085, 0.821, 17.272], [9.814, 4.309, 15.584], [9.393, 7.672, 17.316], [3.282, 9.841, 18.772], [6.691, 0.788, 15.774], [4.302, 4.196, 15.567], [8.226, 7.239, 20.018], [5.933, 10.232, 18.221], [2.616, 3.3, 15.243], [4.554, 5.998, 15.109], [3.513, 1.142, 16.612], [4.238, 7.391, 18.116], [3.607, 2.508, 18.855], [6.977, 5.938, 20.492], [6.714, 8.166, 16.346], [3.16, 1.166, 13.72], [1.701, 2.416, 13.582], [0.829, 9.216, 18.769], [2.797, 7.751, 20.389], [4.637, 0.817, 15.022], [9.07, 0.964, 14.777], [6.213, 5.71, 18.848], [3.447, 5.491, 19.743], [8.62, 4.067, 17.418], [10.07, 7.992, 15.471]]}, "structure_after_r2SCAN": {"cell_angstrom": [10.5, 10.5, 30.0], "elements": "O O O O Si O Si O O O O O Si O O Si Si Si O Si Si O O O Si O Si O O Si O O O Si O O O O O Si Si O O Si O O O O O Si Si O O O O O O Si Si O Si O O O Si Si O O Si O O Si O Hf Hf O O O O O O O O O O O O Hf O O Hf Hf O O O Hf Hf O O Hf O Hf Hf O Hf Hf Hf Hf O O Hf O Hf O O O O O O O O O O Hf O O O O Hf Hf Hf Hf O O O O Hf O Hf O O Hf O O O Ta O Ta O O O Ta O O O O O O O Ta O O Ta O O Zr Zr O O O Ta", "tags": "010011110010000101000110111100010010000011101100100010111111000110101101212112222211122112221222111211121121112222121111211121222112122222212111111111111111111111111111111", "positions_angstrom": [[7.958, 3.794, 7.831], [6.099, 8.479, 10.234], [5.118, 6.359, 5.531], [9.864, 5.05, 6.28], [2.873, 9.749, 9.704], [0.729, 2.876, 9.887], [3.392, 4.52, 11.104], [6.29, 9.981, 12.343], [9.252, 0.925, 7.983], [0.346, 1.408, 5.85], [4.852, 4.223, 11.733], [6.62, 9.999, 7.845], [1.799, 3.466, 8.794], [5.679, 4.941, 7.62], [5.818, 0.955, 5.672], [0.189, 7.378, 12.321], [1.825, 1.175, 6.527], [6.006, 8.427, 11.86], [1.164, 7.209, 6.738], [4.845, 2.131, 6.223], [5.746, 4.946, 5.987], [6.49, 3.599, 9.873], [6.453, 2.125, 11.984], [1.703, 10.051, 6.533], [0.908, 1.408, 10.578], [4.584, 7.851, 12.437], [8.057, 6.188, 11.85], [7.397, 4.72, 12.069], [5.318, 7.782, 7.861], [0.31, 5.913, 7.312], [3.46, 8.271, 6.186], [2.394, 3.96, 12.233], [8.858, 8.914, 9.012], [5.643, 9.071, 8.794], [2.816, 8.842, 11.017], [2.117, 8.838, 8.612], [7.311, 4.863, 5.523], [4.976, 3.59, 5.471], [1.847, 2.175, 7.815], [2.095, 8.552, 7.013], [9.365, 7.48, 9.593], [10.318, 8.479, 13.45], [7.703, 0.477, 10.269], [9.296, 1.217, 6.353], [9.554, 6.195, 12.499], [3.145, 3.838, 9.632], [4.357, 10.012, 9.112], [9.771, 6.56, 8.338], [8.208, 6.574, 10.284], [6.4, 3.652, 8.304], [5.002, 7.804, 6.261], [8.697, 2.614, 5.777], [10.504, 7.777, 10.739], [8.28, 0.032, 5.804], [10.253, 0.336, 10.247], [8.506, 0.851, 12.844], [3.336, 6.133, 10.852], [8.972, 0.03, 9.322], [7.274, 0.723, 11.825], [1.782, 7.097, 12.619], [6.719, 10.214, 6.208], [3.318, 1.574, 5.949], [5.481, 2.404, 7.733], [0.965, 1.668, 12.151], [4.295, 7.478, 19.612], [8.514, 4.124, 6.335], [2.278, 0.693, 10.061], [6.064, 8.851, 5.583], [6.321, 3.655, 11.458], [7.13, 7.402, 12.45], [1.253, 4.799, 8.045], [3.131, 7.458, 11.76], [6.582, 2.899, 22.616], [10.124, 4.458, 19.011], [8.047, 2.896, 24.008], [5.289, 3.14, 14.563], [1.405, 8.832, 15.927], [1.329, 6.399, 22.619], [1.33, 9.903, 22.616], [1.332, 2.902, 22.626], [9.305, 9.912, 22.418], [4.093, 8.153, 24.375], [5.948, 4.594, 20.758], [8.98, 10.062, 18.879], [8.928, 1.467, 17.085], [6.9, 4.644, 24.438], [4.056, 9.913, 22.419], [7.728, 10.152, 17.172], [4.141, 9.662, 15.652], [4.092, 4.651, 24.385], [5.469, 8.147, 22.909], [8.052, 6.396, 24.007], [0.987, 3.013, 18.841], [1.655, 8.152, 24.428], [9.308, 2.9, 22.426], [5.463, 1.149, 22.908], [2.54, 10.214, 17.018], [3.492, 1.119, 20.718], [8.545, 3.346, 15.086], [10.714, 1.152, 22.91], [0.618, 0.825, 20.645], [2.33, 3.076, 17.302], [2.31, 10.159, 20.549], [6.905, 8.147, 24.434], [1.706, 6.443, 20.472], [4.859, 1.257, 19.273], [8.052, 9.901, 24.005], [10.407, 1.178, 18.804], [0.469, 4.178, 14.088], [9.088, 2.566, 19.534], [2.802, 6.399, 24.005], [6.579, 9.898, 22.619], [2.8, 2.9, 24.013], [9.339, 4.651, 24.382], [0.638, 4.801, 20.793], [1.648, 1.149, 24.437], [9.112, 9.92, 15.409], [3.57, 4.846, 17.191], [5.916, 4.329, 16.743], [0.442, 6.488, 18.87], [9.339, 1.148, 24.383], [0.525, 8.124, 20.792], [6.477, 2.968, 18.76], [5.029, 4.561, 18.681], [6.896, 1.149, 24.434], [6.201, 1.369, 20.777], [4.09, 1.152, 24.381], [1.651, 4.653, 24.44], [10.717, 8.152, 22.906], [7.441, 2.972, 20.617], [5.072, 7.998, 16.184], [10.716, 4.648, 22.914], [5.582, 7.723, 20.601], [9.306, 6.402, 22.422], [9.344, 8.153, 24.375], [4.059, 6.397, 22.422], [2.801, 9.904, 24.003], [4.057, 2.904, 22.427], [5.464, 4.645, 22.913], [0.785, 4.459, 16.852], [6.58, 6.395, 22.623], [7.507, 2.977, 16.905], [9.772, 6.498, 15.257], [0.481, 1.698, 14.68], [8.42, 4.896, 20.213], [10.01, 8.389, 19.055], [1.295, 1.238, 17.193], [9.978, 4.672, 15.542], [9.534, 8.136, 17.246], [3.507, 10.258, 18.706], [6.904, 1.175, 15.64], [4.451, 4.566, 15.466], [8.431, 7.653, 19.93], [6.17, 10.721, 18.104], [2.75, 3.638, 15.181], [4.73, 6.366, 15.019], [3.744, 1.535, 16.59], [4.431, 7.819, 18.028], [3.804, 2.948, 18.786], [7.168, 6.355, 20.38], [6.869, 8.548, 16.272], [3.264, 1.473, 13.736], [1.77, 2.664, 13.564], [1.047, 9.626, 18.67], [3.012, 8.183, 20.318], [4.812, 1.184, 14.969], [9.066, 1.335, 14.674], [6.418, 6.127, 18.726], [3.662, 5.932, 19.654], [8.798, 4.437, 17.35], [10.215, 8.38, 15.388]]}, "run_times": ["melt and quench of 2 cells with the learned potential PET-MAD, 64 runs (171 atoms): 2,105 to 7,622 s each on 4 vCPUs (AMD EPYC, Intel Xeon).", "r²SCAN relaxation, 127 runs (171 atoms): 131 to 678 s each on 16 vCPUs (AMD EPYC, Intel Xeon).", "HSE06 single point, 4 runs (171 atoms): 549 to 724 s each on 16 vCPUs (AMD EPYC)."]}